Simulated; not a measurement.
{"formula": "VW2", "space_group": "I4/mmm", "property": "optical response and colour of a metal", "method": {"name": "r²SCAN", "program": "dft", "known_error": "In our tests on 21 metals, its reflectance near 633 nm missed the measured one by 4 percentage points in the median, but by 19 to 28 in copper, TiN and AuAl₂, and in an earlier test by 38 in VN."}, "notes": ["The spectrum is that of independent particles, without local fields or spin–orbit coupling. The free electrons' damping isn't calculated, but taken as 0.1 eV. The transitions between bands are smeared by 0.1 eV, and their lifetimes, which would smooth peaks and dips, are left out.", "A reflectance is a flat surface's at normal incidence, and the colour is that of its mirror reflection in daylight. They and ε are means over polarisations. The film is free-standing and has that mean ε, and the sunlight is AM1.5G. The sphere is far smaller than the wavelength, and a value for a range is a mean over photon energy.", "The lowest plasmon is taken as the first energy at which ε₁ rises through zero with an ε₂ under 2, or under 5 if that zero is sharp. The strongest peak of energy loss can lie far higher. Over 8 eV ε₁ often grazes zero, so the plasmon can be many eV wide, and another zero could have counted. Its energy hasn't been tested against measurement."], "values": {"unscreened_plasma_energy_of_free_electrons_eV": 6.87, "least_unscreened_plasma_energy_over_polarisations_eV": 6.69, "polarisation_of_plasmon_and_onset": "none, as they are those of the mean ε", "lowest_plasmon_eV": 15.79, "interband_onset_eV": null, "reflectance_percent": {"450 nm": 54, "550 nm": 55, "633 nm": 58, "650 nm": 58}, "permittivity_at_633_nm": {"ε1": -1.1, "ε2": 25}, "interband_ε2": {"0.5 eV": 42, "0.75 eV": 36, "1 eV": 32, "1.25 eV": 34, "1.5 eV": 29, "2 eV": 24, "3 eV": 23, "5 eV": 22}, "plasmonic_quality_−ε1/ε2_at_633_nm": 0.04, "colour_CIELAB": {"L*": 79, "a*": 2, "b*": 1, "C*": 2}, "sunlight_absorbed_by_an_opaque_piece_percent": 36, "daylight_through_a_10_nm_film_percent": 19, "width_of_hyperbolic_range_eV": 0.0, "absorption_of_a_small_sphere_in_water_um2_per_um3": {"400 to 700 nm": 11, "700 to 1350 nm": 4.3}, "mean_interband_ε2_from_800_to_2500_nm": 34}, "structure": {"cell": {"a": 3.106, "c": 9.283}, "sites": [["V", "2a", 0, 0, 0], ["W", "4e", 0, 0, 0.3352]], "relaxed_in": "r²SCAN", "starting_structure": "a calculated one from the Open Quantum Materials Database"}, "ground_state": {"method": "r²SCAN", "program": "dft", "energy_above_hull_meV_per_atom": 0, "magnetic_order": "none"}, "notes_on_the_results": {"notes": ["The free electrons' plasma energy is 6.87 eV (7.0 across c and 6.7 along c). The mean ε₁ first rises through zero at 2.06 eV, but with an ε₂ of 24 that is too damped to count as a plasmon. The lowest zero that is sharp, or has little loss, is the plasmon at 15.79 eV.", "Up to 8 eV, the mean ε₂ of the transitions between bands has a local peak of 23 at 5.0 eV. It is already over 1 at 0.3 eV, the lowest energy that is looked at, so no onset is given. A clear window, in which it stays under 1 just above the plasmon, is looked for only where the plasmon lies under 5 eV.", "The absorption of a small sphere of it in water has no strong, clear peak between 0.5 and 5 eV, but rises to 24 μm² per μm³ by 5 eV. The sphere's plasmon needs ε₁ near −3.5 and a small ε₂.", "From 3.24 eV to 3.77 eV, ε₁ is negative for one polarisation and positive for another, and that is the widest of several such stretches. But to count as hyperbolic it has to be larger in size than ε₂ in both, and no such range is 0.05 eV wide. Within that stretch it comes nearest at 3.72 eV, where ε is −0.47 + 15i across c and 0.53 + 18i along c."]}, "run_times": {"this_property": ["r²SCAN single point with independent-particle optics (3 atoms, 1,600 k-points, 30 empty bands): 4.8 min on 4 vCPUs (AMD EPYC)."]}}